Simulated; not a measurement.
{"formula": "Bi2Se3", "space_group": "R-3m", "property": "sound speeds, the Debye temperature, and rough estimates of the thermal conductivity", "method": {"name": "Christoffel's equation for sound, starting from the crystal as relaxed in r²SCAN+D4", "program": "dft", "run_in": "r²SCAN+D4", "by_quantity": ["Debye temperature, longitudinal speed of sound, transverse speed of sound: r²SCAN+D4, from the elastic constants"], "in_general": "The elastic constants, from strained cells in the ground state's own method, give the speeds and the Debye temperature. Cahill's model gives the conductivity of a glass, and Slack's formula a rough one for the crystal, with no scattering calculated and the anharmonicity guessed from Poisson's ratio. In our test on 51 measured crystals, with r²SCAN's elastic constants, Slack's was typically off by a factor of 2.6, either way. The ground state's own program gives the stresses. Our own scripts fit the elastic constants to them, and apply the published formulas."}, "values": {"longitudinal_sound_speed_of_a_polycrystal_in_km/s": 2.74, "shear_sound_speed_of_a_polycrystal_in_km/s": 1.59, "Debye_mean_of_the_sound_speeds_in_km/s": 1.69, "highest_sound_speed_in_any_direction_in_km/s": 3.41, "lowest_sound_speed_in_any_direction_in_km/s": 1.26, "acoustic_impedance_of_a_polycrystal_in_MRayl": 20.3, "Debye_temperature_from_the_elastic_constants_in_K": 163, "least_lattice_thermal_conductivity_at_300_K_by_Cahill's_model_in_W/(m_K)": 0.34, "lattice_thermal_conductivity_at_300_K_by_Slack's_formula_in_W/(m_K)": 3.0}, "structure": {"cell": {"a": 4.148, "c": 29.557}, "sites": [["Bi", "6c", 0, 0, 0.3988], ["Se", "3a", 0, 0, 0], ["Se", "6c", 0, 0, 0.2154]], "relaxed_in": "r²SCAN+D4", "starting_structure": "a measured one from the Crystallography Open Database"}, "notes_on_the_results": {"notes": ["Sound, from the elastic constants by the DFT code's r²SCAN+D4: in a polycrystal 2.74 km/s lengthwise and 1.59 in shear, from a bulk modulus of 30.4 GPa, a shear modulus of 18.8 GPa and a density of 7.41 g/cm³. Its acoustic impedance is 20.3 MRayl.", "The three waves' speeds in km/s are 3.35, 2.12 and 1.26 along a; 2.03, 1.43 and 1.43 along c. Over all directions they range from 1.26 to 3.41.", "Debye temperature: 163 K, from a mean speed of 1.69 km/s, which is over the single crystal's directions and weights the slowest waves most.", "Cahill's model gives 0.34 W/(m K) at 300 K for the conductivity that its lattice would have as a glass, which is roughly the least that it could have.", "Slack's formula gives 3 W/(m K) at 300 K, for 5 atoms in the primitive cell and a Grüneisen parameter of 1.47, which is only guessed from Poisson's ratio, 0.24. No scattering of phonons was calculated.", "A scan of these strained cells with the program dftd4 found no sharp step in D4."]}, "run_times": {"this_calculation": ["r²SCAN+D4 relaxation in a fixed cell for the elastic constants, 4 runs (5 atoms, 432 k-points): from 18 s (3 steps) to 60 s (4 steps) on 16 vCPUs (Intel Xeon), summing to 2.6 min.", "r²SCAN+D4 relaxation in a fixed cell for the elastic constants (5 atoms, 432 k-points, 3 steps): 20 s on 4 vCPUs (Intel Xeon).", "r²SCAN+D4 single point for the elastic constants (5 atoms, 432 k-points): 6 s on 4 vCPUs (Intel Xeon).", "dftd4, D4 dispersion coefficients under strain (5 atoms): 1 s on 4 vCPUs (AMD EPYC).", "Together these used 44 vCPU-minutes."]}}